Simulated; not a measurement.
{"formula": "Ni3IrSb8", "space_group": "P2/m", "property": "Mössbauer parameters", "of": {"nucleus": "121Sb"}, "method": {"name": "r²SCAN", "program": "dft", "known_error": "In our tests its isomer shifts missed 16 measured ones by 0.5 mm/s on average, and its quadrupole couplings missed 83 measured ones of various elements, three of them Sb's, by 10% in the median."}, "notes": ["The parameters are for atoms at rest. Velocities are for the γ ray of 37.13 keV. The coupling is eQVzz, for the ground level's tabulated quadrupole moment Q of −543 mb (Stone, IAEA, INDC(NDS)-0833, 2021). A site's number counts its element's sites in the structure's order.", "The isomer shift is against InSb, from the density at the nucleus by a straight line that is fitted to the measured shifts of 16 sites. In our tests that line put InSb itself at +0.47 mm/s, and not at zero. How well it ranks similar crystals hasn't been tested.", "Spin–orbit coupling is left out, which can move the gradients at and beside Ir and Sb. In our tests it moved some heavy elements' by next to nothing, and Bi's in Bi₂Se₃ by over half.", "Where the asymmetry is near 1, the signs and Vzz's axis say little."], "values": {"sites": {"Sb1": {"isomer_shift_mm_per_s": -0.83, "quadrupole_coupling_mm_per_s": -4.13, "Vzz_1e21_V_per_m2": 9.42, "asymmetry": 0.18, "Vzz_axis": "at 88° to its shortest bond (to Ni)"}, "Sb2": {"isomer_shift_mm_per_s": -0.49, "quadrupole_coupling_mm_per_s": 6.0, "Vzz_1e21_V_per_m2": -13.7, "asymmetry": 0.94, "Vzz_axis": "towards a neighbouring Ir"}, "Sb3": {"isomer_shift_mm_per_s": -0.84, "quadrupole_coupling_mm_per_s": -4.55, "Vzz_1e21_V_per_m2": 10.4, "asymmetry": 0.47, "Vzz_axis": "at 89° to its shortest bond (to Ni)"}, "Sb4": {"isomer_shift_mm_per_s": -0.15, "quadrupole_coupling_mm_per_s": -4.49, "Vzz_1e21_V_per_m2": 10.3, "asymmetry": 0.48, "Vzz_axis": "at 69° to its shortest bond (to Ni)"}}, "mean_isomer_shift_mm_per_s": -0.58}, "structure": {"cell": {"a": 5.267, "b": 3.866, "c": 12.719, "beta": 90.06}, "sites": [["Ni", "1a", 0, 0, 0], ["Ni", "2n", 0.4993, 0.5, 0.2465], ["Ir", "1c", 0, 0, 0.5], ["Sb", "2m", 0.2177, 0, 0.8211], ["Sb", "2m", 0.22, 0, 0.3148], ["Sb", "2n", 0.2821, 0.5, 0.0682], ["Sb", "2n", 0.2931, 0.5, 0.5724]], "relaxed_in": "r²SCAN", "starting_structure": "a calculated one, made by putting other elements into a structure from the Materials Project or the Crystallography Open Database and relaxing it with the learned potential PET-OMat"}, "ground_state": {"method": "r²SCAN", "program": "dft", "energy_above_hull_meV_per_atom": 29, "magnetic_order": "none"}, "notes_on_the_results": {"notes": ["By Löwdin's projections, Sb2's valence shell holds 1.73 s and 3.31 p electrons, of which the p orbital along the axis of Vzz holds 1.17 electrons, and the two across it 1.07 each on average; Sb3's valence shell holds 1.75 s and 3.35 p electrons, of which the p orbital along the axis of Vzz holds 1.02 electrons, and the two across it 1.17 each on average; Sb4's valence shell holds 1.70 s and 3.28 p electrons, of which the p orbital along the axis of Vzz holds 1.02 electrons, and the two across it 1.13 each on average. These counts move charge from anions to cations, so they compare only between sites with like neighbours, and to about 0.03 electron. In our tests an imbalance of under 0.2 electron followed the gradient poorly. In a few test crystals an s electron was worth about −19 mm/s of shift, and a p electron +1."]}, "run_times": {"this_property": ["r²SCAN single point with electric field gradients, 2 runs (12 atoms): 18 s (336 k-points) and 45 s (728 k-points) on 16 vCPUs.", "r²SCAN single point (12 atoms, 336 k-points): 27 s on 16 vCPUs (AMD EPYC).", "Together these used 24 vCPU-minutes."]}}